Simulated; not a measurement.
{"formula": "BaIr4Sn6", "space_group": "I-42m", "property": "electric field gradients and quadrupole couplings", "method": {"name": "r²SCAN", "program": "dft", "known_error": "These runs use's own PAW data, which differ from the ground state's."}, "notes": ["The gradients are for atoms at rest. Vzz is the tensor's principal value of largest size. A coupling is the size of eQVzz/h, for the isotope's tabulated quadrupole moment Q (Stone, IAEA, INDC(NDS)-0833, 2021). A site's number counts its element's sites in the structure's order.", "Spin–orbit coupling is left out, which can move the gradients at and beside Ir and Sn. In our tests it moved some heavy elements' by next to nothing, and Bi's in Bi₂Se₃ by over half."], "caution": "Some of these results are doubtful; see the notes after them.", "structure": {"cell": {"a": 7.116, "c": 9.68}, "sites": [["Ba", "2a", 0, 0, 0], ["Ir", "8i", 0.1756, 0.1756, 0.4165], ["Sn", "4c", 0, 0.5, 0], ["Sn", "8i", 0.1729, 0.1729, 0.6976]], "relaxed_in": "r²SCAN", "starting_structure": "a calculated one from the Open Quantum Materials Database"}, "values": {"sites": {"Ba": {"Vzz_1e21_V_per_m2": 17.6, "asymmetry": 0.0, "isotope": "137Ba", "quadrupole_coupling_size_MHz": 100, "highest_NQR_line_MHz": 50.1}, "Ir": {"Vzz_1e21_V_per_m2": 9.01, "asymmetry": 0.39, "Vzz_axis": "at right angles to c", "isotope": "191Ir", "quadrupole_coupling_size_MHz": 178, "highest_NQR_line_MHz": 91.0}, "Sn1": {"Vzz_1e21_V_per_m2": 30.5, "asymmetry": 0.01}, "Sn2": {"Vzz_1e21_V_per_m2": -25.1, "asymmetry": 0.13}}}, "ground_state": {"method": "r²SCAN", "program": "dft", "energy_above_hull_meV_per_atom": 0, "magnetic_order": "none"}, "notes_on_the_results": {"notes": ["By Löwdin's projections in the DFT code, Ir's d orbitals hold 8.20 electrons, and dxy + dx²−y² − (dxz + dyz)/2 − dz² is +0.09, with z along the axis of Vzz. These counts move charge from anions to cations, so they compare only between sites with like neighbours, and to about 0.03 electron. A positive imbalance makes Vzz more positive, but uneven p orbitals, which aren't counted, often outweigh it.", "The gradient at Ir is less sure than the known error says.", "At Ba, Sn1 and Sn2, a coarser mesh of k-points may change the gradient by up to a quarter, or by 0.04 × 10²¹ V/m² where it is small."]}, "run_times": {"this_property": ["r²SCAN single point with electric field gradients (11 atoms, 9×9×9 k-mesh): 90 s on 4 vCPUs (Intel Xeon).", "r²SCAN single point with electric field gradients on a coarser k-mesh as a check (11 atoms, 7×7×7 k-mesh): 36 s on 4 vCPUs (Intel Xeon).", "r²SCAN single point (11 atoms, 7×7×7 k-mesh): 43 s on 4 vCPUs (AMD EPYC).", "Together these used 11 vCPU-minutes."]}}